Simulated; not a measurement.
{"step": "Al(N(CH3)2)(CH3)* → Al(CH3)* + N(CH3)2*", "face": "D0₂₃-ZrAl₃(110)", "about": "Part of a network of reactions for the thermal atomic layer deposition of ZrAl3 on itself. The slab was cut from the crystal at rev-vdW-DF2's lattice (a = 4.007, c = 17.296 Å), and is 8.6 Å thick, with its lowest 57% of atoms held and Al outermost. In rev-vdW-DF2 it had the lowest surface energy of 26 endings of 5 low-index faces that aren't polar, each in its smallest cell, at chemical potentials midway between those of the film's equilibria with its two neighbouring solids. In rev-vdW-DF2's tests of this slab with Cl, CO and an adatom, a finer k-mesh than the energies' moved an energy of adsorption by up to 0.03 eV (1.9%), a wider cell (where the site was the same) by 0.01 eV (0.7%), and more held layers by 0.05 eV (3.6%), where the percentages are of those energies' mean size. The film is taken to be this form of the crystal, though it may grow in another, or be amorphous.", "method": "Plane-wave PAW DFT in our DFT code. rev-vdW-DF2 made the structures and vibrations, from starts that learned potentials proposed, and r²SCAN+rVV10, optB88-vdW and RPBE are single points on those structures. optB88-vdW is close kin to rev-vdW-DF2, so their agreement shows little, and RPBE has no dispersion, so it binds large fragments too weakly. A star marks what is adsorbed. Each fragment is alone in its cell on a clean face, where a film that grows is crowded and rough. Energies are electronic, with no zero-point energy unless they say so. The slab is Al66Zr18, with its lowest 48 atoms held, in a cell of 1.47 nm² by 25 Å, with a dipole correction. Its k-mesh is 2×2 shifted for structures and 3×3 shifted for energies, which are extrapolated from a Gaussian smearing of 0.2 eV. Each energy had a search for lower electronic states. rev-vdW-DF2's also tested for a magnet, and the other methods have spin only where it found one. Wavenumbers are with the slab held still, so by the reduced mass the stretch of a bond to one of its atoms is too low, by up to about half where that atom is much the lighter. Reactants and products are each at their lowest found, and apart, from runs that aren't among those timed here. Atoms count as bonded within 1.22 times the sum of their covalent radii plus 0.1 Å, and hollows of different stacking aren't told apart.", "search": "The learned potential PET-MAD began 18 scans and 40 guesses with the bonds half made, and refined the lowest, which it also tried at 24 other places. Another learned potential climbed from 32 copies of the lowest tops. DFT tried 2 of the lowest paths, and a lower one may exist. Moves between sites and conformers are taken to be faster than the step. One calculator jumped between all these structures, which is the likely cause of any warning on its trajectory's energy.", "known_errors": ["Against 15 barriers of small molecules on Ru, Rh, Ir and NiAl, derived from measurements (three are those of functionals that match molecular beams, one of them RPBE), the mean absolute error was 0.41 eV (46% of the mean size) in rev-vdW-DF2, 0.50 (55%) in r²SCAN+rVV10, 0.35 (39%) in optB88-vdW and 0.16 (18%) in RPBE. On average rev-vdW-DF2 put the 7 from the gas 0.56 eV (77%) too low, the 5 splittings on the surface 0.29 eV (31%) too low and the 3 recombinations 0.28 eV (22%) too high. In rev-vdW-DF2, 29 differences between them of over 0.2 eV (0.87 on average) were 58% off, and 86% had the right sign. So rev-vdW-DF2 missed our pass mark (0.2 eV and 25%, with differences under 50% off and 85% right in sign). RPBE met it. Trends between faces are barely tested. No measured case had a halogen, a precursor or a large ligand, or was on Mo or a silicide.", "In all 26 whole reactions that were checked against tabulated enthalpies (of metal halides, carbonyls and RuO₄), all four methods put the way from the gaseous precursor to the film too far uphill, by a mean 1.6 to 1.9 eV a molecule (47% to 57% of the mean size). Their spread doesn't show this error, and how it's shared among the steps is unknown.", "A random 162 steps were searched again on PET-MAD alone, about three times as hard and from another seed. In rev-vdW-DF2 its top was over 0.1 eV lower (about 14% of a typical barrier) in 24, and that much higher in 11. Only 10 of the lower ones were converged saddles that lead to the products, and those were at most 0.5 eV lower.", "As a test of the program alone, VASP made r²SCAN+rVV10 single points on the same structures for 1099 steps of smaller fragments without spin. Its barriers differed from our DFT code's by a mean 0.004 eV (0.6% of their mean size), and by at most 0.03."], "outcome": "The top is a saddle that was converged on DFT's forces, with a negative curvature along its mode. DFT relaxations from its two sides gave the structures before and after it. Those could stop at 0.05 eV/Å, so either may be a shelf and no true minimum.", "top_above_the_reactants_eV": {"rev-vdW-DF2": 0.72, "r²SCAN+rVV10": 0.78, "optB88-vdW": 0.73, "RPBE": 0.59, "range": "0.19 eV, 27% of their mean size (0.06 eV without RPBE)"}, "reaction_energy_eV": {"rev-vdW-DF2": -0.07, "r²SCAN+rVV10": -0.15, "optB88-vdW": -0.02, "RPBE": -0.18, "range": "0.16 eV, 152% of their mean size (0.13 eV without RPBE)", "signs": "too near zero to tell"}, "rates": {"about": "By transition-state theory, at kT/h over the highest in free energy of the top and the two sides, with no tunnelling, diffusion or count of equivalent paths. Where two fragments meet, a constant is per site, and is to be multiplied by both coverages. The adsorbate's atoms vibrate harmonically on a rigid slab, with imaginary modes and those under 50 cm⁻¹ raised to that, which understates the entropy of what is loosely bound.", "°C": [200, 300, 400], "forward": {"rev-vdW-DF2_zero_point_change_to_the_top_eV": -0.04, "rev-vdW-DF2_prefactor_over_the_top_at_300_°C_per_s": "1.1e+13", "log10_rate_constant_per_s": {"rev-vdW-DF2": [5.7, 7.0, 8.0], "r²SCAN+rVV10": [5.1, 6.5, 7.5], "optB88-vdW": [5.6, 6.9, 7.9], "RPBE": [7.1, 8.1, 8.9], "range": [2.0, 1.6, 1.4], "range_without_RPBE": [0.6, 0.5, 0.5]}}, "backward": {"rev-vdW-DF2_zero_point_change_to_the_top_eV": -0.03, "rev-vdW-DF2_prefactor_over_the_top_at_300_°C_per_s": "7.1e+12", "log10_rate_constant_per_s": {"rev-vdW-DF2": [4.8, 6.2, 7.2], "r²SCAN+rVV10": [3.3, 5.0, 6.2], "optB88-vdW": [5.2, 6.5, 7.5], "RPBE": [4.9, 6.3, 7.3], "range": [1.9, 1.5, 1.3], "range_without_RPBE": [1.9, 1.5, 1.3]}}}, "in_rev-vdW-DF2": {"apart": {"Al(N(CH3)2)(CH3)*": "Al to 4 Al and 1 Zr; N to 1 Al", "Al(CH3)*": "Al to 5 Al", "N(CH3)2*": "N to 2 Al"}, "along_the_path": {"before": {"eV_against_the_top_on_the_structures_mesh": -0.65, "parting_Al1–N10_Å": 2.01, "bonded": "Al to 2 Al and 1 Zr; N to 1 Al"}, "top": {"eV_against_the_top_on_the_structures_mesh": 0.0, "parting_Al1–N10_Å": 3.08, "bonded": "Al to 3 Al and 1 Zr; N to 1 Al"}, "after": {"eV_against_the_top_on_the_structures_mesh": -0.74, "parting_Al1–N10_Å": 4.06, "bonded": "Al to 3 Al and 1 Zr; N to 2 Al"}}, "at_the_top": {"bonds_to_the_slab_Å": {"Al1–Zr(s)": [2.71], "Al1–Al(s)": [2.79, 2.91, 2.94], "N10–Al(s)": [1.86]}, "own_bonds_Å": {"Al1–C2": 1.97, "C6–N10": 1.46, "N10–C11": 1.46}, "bader_charge_e": -0.81, "bader_charges_e": {"Al1": 0.68, "C2": -0.73, "C6": 0.33, "N10": -1.38, "C11": 0.33}, "work_function_eV": {"clean": 4.21, "with_it": 3.98}, "d_band_centre_of_the_bonded_atoms_when_clean_eV": 1.24, "largest_move_of_a_slab_atom_Å": 0.18, "wavenumbers_cm-1": "115i 61 66 86 109 110 127 141 159 212 223 234 265 278 488 612 630 634 939 1040 1069 1113 1139 1164 1226 1387 1392 1395 1409 1412 1424 1441 1462 2850 2858 2882 2891 2932 2960 2985 3005 3014", "structure_Å": "Al1 0.00 0.00 1.20; C2 -0.48 -0.06 3.11; H3 0.32 -0.53 3.70; H4 -0.68 0.94 3.52; H5 -1.40 -0.67 3.23; C6 3.64 -0.74 2.86; H7 3.01 -0.94 3.75; H8 4.60 -0.33 3.23; H9 3.85 -1.70 2.36; N10 2.98 0.18 1.94; C11 2.71 1.46 2.59; H12 2.20 2.15 1.90; H13 3.64 1.96 2.93; H14 2.07 1.33 3.48; Zr(s) 0.30 0.21 -1.48; Al(s) 2.73 -0.30 0.16; Al(s) 0.83 -2.39 0.02; Al(s) -2.35 0.77 -0.32"}}, "run_times": ["a search for a fragment's poses with the learned potential PET-MAD (98 atoms): 815 s on 16 vCPUs (AMD EPYC).", "a search for a step's saddles with the learned potential PET-MAD (98 atoms): 648 s on 16 vCPUs (AMD EPYC).", "rev-vdW-DF2 search for a saddle and its ends in our DFT code, with the learned potential PET-MAD choosing the steps (98 atoms): 713 s on 16 vCPUs (Intel Xeon).", "rev-vdW-DF2 relaxation of a slab in our DFT code (84 atoms): 34 s on 16 vCPUs (Intel Xeon).", "rev-vdW-DF2 single point on a slab in our DFT code, with a search for lower electronic states, 3 runs (84 to 98 atoms): 63 to 680 s each on 16 vCPUs (AMD EPYC, Intel Xeon).", "r²SCAN+rVV10 single point on a slab in our DFT code, with a search for lower electronic states, 2 runs (84 to 98 atoms): 99 to 155 s each on 16 vCPUs (AMD EPYC).", "optB88-vdW single point on a slab in our DFT code, with a search for lower electronic states, 2 runs (84 to 98 atoms): 56 to 113 s each on 16 vCPUs (AMD EPYC, Intel Xeon).", "RPBE single point on a slab in our DFT code, with a search for lower electronic states, 2 runs (84 to 98 atoms): 31 to 44 s each on 16 vCPUs (AMD EPYC, Intel Xeon).", "searches for saddles and their ends with a learned potential, and not DFT (98 atoms): 35 s on one shared H100.", "rev-vdW-DF2 force constants of an adsorbate by finite differences in our DFT code, 3 runs (98 atoms): 316 to 1,056 s each on 16 vCPUs (AMD EPYC, Intel Xeon)."]}